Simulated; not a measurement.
{"formula": "Rb2TiF6", "space_group": "Fm-3m", "property": "electric field gradients and quadrupole couplings", "method": {"name": "r²SCAN", "program": "dft", "known_error": "In our tests on 74 crystals, 83 quadrupole couplings of various elements lay typically 10% from the measured ones, and within 25% four times in five, though small ones can be far off."}, "notes": ["The gradients are for atoms at rest. Vzz is the tensor's principal value of largest size.", "The remaining notes are on the crystal's structure and ground state.", "The gap of a halide in r²SCAN is typically 25 to 35% too narrow, by our tests."], "values": {"sites": {"Rb": {"Vzz_1e21_V_per_m2": 0.0}, "Ti": {"Vzz_1e21_V_per_m2": 0.0}, "F": {"Vzz_1e21_V_per_m2": 3.31, "asymmetry": 0.0, "Vzz_axis": "along ⟨100⟩ (towards a neighbouring Ti)"}}}, "structure": {"cell": {"a": 8.574}, "sites": [["Rb", "8c", 0.25, 0.25, 0.25], ["Ti", "4a", 0, 0, 0], ["F", "24e", 0.2182, 0, 0]], "relaxed_in": "r²SCAN", "starting_structure": "a calculated one from the Materials Cloud three-dimensional crystals database, as copied in the data set Massive Atomic Diversity"}, "ground_state": {"method": "r²SCAN", "program": "dft", "energy_above_hull_meV_per_atom": 19, "magnetic_order": "none"}, "notes_on_the_results": {"notes": ["Among the atoms of F, Vzz lies along 3 different directions.", "By Löwdin's projections, F's p orbital along the axis of Vzz holds 1.83 electrons, and the two across it 1.90 each on average. These counts move charge from anions to cations, so they compare only between sites with like neighbours, and to about 0.03 electron. In our tests an imbalance of under 0.2 electron followed the gradient poorly.", "The remaining notes are on the crystal's structure and ground state.", "The crystal lies 19 meV per atom above another structure of this formula, one built by analogy with a form of Rb₂HfF₆, in space group P-3m1."]}, "run_times": {"this_property": ["r²SCAN single point with electric field gradients (9 atoms, 6×6×6 k-mesh): 5 s on 4 vCPUs (AMD EPYC).", "r²SCAN single point (9 atoms, 6×6×6 k-mesh): 5 s on 4 vCPUs (AMD EPYC).", "Together these used 40 vCPU-seconds."]}}